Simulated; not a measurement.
{"formula": "YCuOS", "space_group": "P4/nmm", "property": "Bader charges", "method": {"name": "r²SCAN, with Bader's analysis of the density", "program": "our DFT code", "known_error": "In our tests on over 100 crystals, our DFT code's and VASP's mean charges of an element differed by 0.01 e in the median, and by about 0.3 e at most, in perchlorates, where our DFT code's match a calculation with all the electrons."}, "notes": ["A Bader charge is not an oxidation state: in a salt it's usually smaller, and in an alloy it also counts how the atoms share the space.", "Our own script averages the atoms' charges, and gives any maximum of the density on a bond between two like atoms of a non-metal or metalloid to those atoms.", "The remaining notes are on the crystal's structure and ground state.", "r²SCAN puts Cu's and Ag's filled d levels too high, so such a compound's gap is typically 0.6 to 1.1 eV too narrow, and can close."], "values": {"mean_charges_e": {"Y": 2.17, "Cu": 0.42, "O": -1.41, "S": -1.18}, "mean_basin_volumes_Å3": {"Y": 13.2, "Cu": 12.4, "O": 12.3, "S": 22.7}}, "structure": {"origin_choice": 2, "cell": {"a": 3.809, "c": 8.348}, "sites": [["Y", "2c", 0.25, 0.25, 0.3636], ["Cu", "2a", 0.75, 0.25, 0], ["O", "2b", 0.75, 0.25, 0.5], ["S", "2c", 0.25, 0.25, 0.8262]], "relaxed_in": "r²SCAN", "starting_structure": "a calculated one from the Open Quantum Materials Database"}, "ground_state": {"method": "r²SCAN", "program": "our DFT code", "energy_above_hull_meV_per_atom": 36, "magnetic_order": "none"}, "run_times": {"this_property": ["Our DFT code, r²SCAN single point with Bader charges (8 atoms, 294 k-points): 10 s on 4 vCPUs (AMD EPYC)."]}}